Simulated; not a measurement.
{"material": "amorphous SiO₂/largely crystalline HfO₂ with an oxide layer of 75% In and 25% Mg", "family": "dipole layers between amorphous silica and largely crystalline hafnia", "design": {"dopant": "Mg", "codopant": "In", "share": 75}, "added_cations_1e14_per_cm2": {"In": 5.44, "Mg": 1.81}, "method": "Learned potentials made this structure. NEP89 quenched the two films, and PET-MAD relaxed them, and then, with every mass set to 25 u, melted the middle of the stack at 5000 K, held it at 3200 K for 4.5 ps, cooled it to 1400 K in 9 ps and then to 100 K, and relaxed it. r²SCAN at 500 eV (PAW, Γ point, dipole correction) then relaxed it for up to 12 steps, towards 0.12 eV/Å. Atoms tagged 0 stayed where the potentials put them, and those tagged 2 moved as one body. The undoped stacks' and crystalline oxides' values were calculated beforehand in the DFT code, with the same PAW files. A threshold shift is the vacuum step of a blank, which is the same stack with a layer of HfO₂, less this stack's.", "check_against_measurements": "This method missed its check: for six elements, differences between mean shifts were 0.32 V off, where 0.25 was allowed and predicting no change gives 0.44. That supports a large change's direction, and not its size. The other quantities are unchecked. No measured shift was compared for In.", "limits": "There is no silicon channel, gate metal or fixed charge, and the layer was put at the interface by hand. The potentials have no explicit long-range electrostatics. PET-MAD's energies favour large dipoles more than r²SCAN's do, so it probably exaggerates differences between layers. The slab's free faces can set its gap. The melt's height is fixed by an assumed volume for each oxide, which the added thickness mostly repeats.", "note": "This is one small glass. Its step scatters from glass to glass by 0.6 to 1.2 V, depending on the layer, so only the mean of many is a prediction. A state's shares are as the DFT code divides it among the atoms, and another division would give other shares.", "zero_of_the_shifts": "The blank only adds HfO₂ to HfO₂, which should shift nothing, yet its vacuum step lies 0.26 ± 0.05 V from that of the stack with no layer, for an unknown cause. So the zero of these shifts is unsure by about that much, and those from the blank were mostly more negative than the measured ones.", "threshold_shift_of_all_cells_V": {"mean": -0.276, "standard_error": 0.065, "cells": 128, "mean_from_the_stack_with_no_layer": -0.012}, "r2SCAN": {"vacuum_step_hafnia_less_silica_eV": -1.29, "slab_gap_eV": 2.888, "highest_filled_state_shares": {"Si": 0.01, "O": 0.95, "Hf": 0.01, "In": 0.03, "Mg": 0.01}, "lowest_empty_state_shares": {"Si": 0.03, "O": 0.54, "Hf": 0.05, "In": 0.38, "Mg": 0.01}, "threshold_shift_V": -0.542, "largest_force_left_eV_per_angstrom": 0.064, "dopants": {"In": {"effective_coordination_number": 4.41, "oxygen_bond_angstrom": 2.124, "share_of_its_oxygens_on_Si": 0.53, "share_of_its_oxygens_on_Hf": 0.53}, "Mg": {"effective_coordination_number": 4.21, "oxygen_bond_angstrom": 2.057, "share_of_its_oxygens_on_Si": 0.62, "share_of_its_oxygens_on_Hf": 0.25}}, "Si_O_Si_bridges": 43, "oxygens_on_one_Si": 11, "O_O_bonds": 0}, "structure_from_the_learned_potentials": {"cell_angstrom": [10.5, 10.5, 29.0], "elements": "Si O O O O Si O Si O O O O O O O O Si O O O O Si Si O Si Si Si Si O O O O O O O O O Si O O O Si Si O O O Si O Si Si Si Si O O Si O O O O O O O Si Si O O Si Si O Si O O Hf O O O Hf O O Hf O Hf Hf Hf O O O Hf Hf Hf O O O O O O O O O O O Hf O Hf Hf O O O Hf Hf O Hf O Hf O O O O O Hf Hf O O O O O Hf O O O O Hf Hf O Hf O O O O O O O Hf Hf In O O In In O O O O In In Mg O In O O Mg O O", "tags": "1111100110011010000000000111011101111111110010011001101101101011000000012121111111212112121212121221222211211111112122222122211122122111222212221111111111111111111", "positions_angstrom": [[2.461, 9.637, 11.286], [7.142, 7.635, 13.343], [0.045, 1.029, 14.526], [2.788, 8.025, 11.105], [4.012, 10.231, 10.629], [8.188, 0.898, 7.001], [1.486, 5.811, 5.352], [4.263, 10.116, 13.703], [1.799, 5.762, 12.314], [5.612, 6.841, 7.348], [10.018, 4.666, 8.611], [8.456, 3.423, 10.466], [5.055, 4.424, 13.652], [2.063, 1.444, 7.972], [8.943, 9.286, 10.444], [3.98, 1.221, 6.023], [5.26, 0.381, 6.594], [0.76, 6.857, 7.667], [5.217, 0.581, 8.194], [10.128, 4.132, 6.105], [8.543, 2.496, 7.327], [6.962, 6.324, 8.147], [1.515, 7.2, 6.261], [6.756, 0.891, 6.189], [4.861, 9.972, 9.303], [2.672, 6.431, 11.095], [9.872, 2.641, 10.779], [9.369, 0.827, 13.385], [9.312, 0.175, 6.026], [5.773, 10.476, 13.213], [7.797, 5.399, 12.05], [7.296, 6.156, 16.196], [3.102, 7.544, 6.475], [0.831, 9.306, 11.981], [4.363, 8.647, 14.377], [2.91, 10.255, 12.813], [6.363, 9.449, 10.038], [1.743, 4.129, 12.322], [1.682, 10.452, 10.1], [10.365, 1.726, 9.505], [6.822, 5.487, 9.545], [4.62, 4.404, 12.108], [1.259, 4.335, 6.065], [4.125, 8.691, 8.609], [1.833, 5.864, 9.789], [7.865, 5.227, 7.281], [2.407, 1.551, 6.341], [8.936, 9.812, 12.909], [8.374, 6.615, 12.97], [0.943, 5.465, 8.488], [9.067, 4.085, 7.36], [7.824, 9.162, 9.287], [8.122, 1.417, 14.246], [0.387, 9.993, 7.891], [9.826, 8.915, 11.787], [9.25, 6.112, 14.188], [1.448, 0.438, 5.646], [9.603, 1.639, 12.032], [1.981, 2.777, 16.152], [7.754, 7.709, 8.58], [0.586, 3.59, 11.311], [8.077, 10.421, 8.346], [7.264, 4.525, 10.805], [1.323, 4.113, 15.417], [0.643, 8.482, 5.708], [5.111, 9.277, 6.269], [0.287, 9.986, 6.268], [4.492, 8.036, 7.153], [2.027, 2.975, 5.608], [0.948, 0.635, 8.892], [1.867, 4.512, 7.568], [1.478, 3.716, 13.858], [8.177, 9.643, 22.11], [8.696, 1.393, 17.675], [4.296, 9.636, 23.596], [6.775, 9.593, 16.094], [9.805, 0.87, 19.38], [3.171, 4.354, 18.083], [8.413, 2.622, 19.933], [1.814, 5.948, 18.276], [0.789, 0.929, 17.824], [4.439, 7.849, 19.509], [0.342, 0.881, 23.207], [2.032, 9.78, 18.149], [7.062, 0.894, 21.827], [8.408, 6.114, 19.959], [5.631, 9.591, 19.714], [5.593, 0.889, 23.22], [7.057, 6.173, 18.316], [2.934, 6.127, 22.116], [3.147, 9.604, 19.915], [1.487, 9.629, 23.634], [3.141, 6.14, 19.955], [4.296, 6.13, 23.597], [0.474, 6.104, 19.832], [1.488, 6.126, 23.634], [0.152, 7.039, 17.533], [6.741, 6.142, 23.648], [1.491, 2.628, 23.633], [0.454, 2.527, 19.802], [4.346, 4.386, 21.632], [0.344, 7.879, 23.211], [4.342, 0.884, 21.635], [0.343, 4.379, 23.21], [1.945, 2.622, 18.356], [3.303, 0.912, 18.012], [4.299, 2.638, 23.589], [5.699, 2.701, 19.766], [7.096, 2.751, 18.281], [9.771, 7.752, 19.421], [8.293, 7.876, 18.059], [4.655, 0.901, 19.537], [5.87, 4.443, 17.889], [9.799, 4.325, 19.556], [9.589, 0.893, 21.623], [3.201, 2.608, 19.995], [9.593, 7.888, 21.627], [4.346, 7.878, 21.638], [9.546, 9.642, 23.581], [5.593, 4.389, 23.222], [8.179, 6.142, 22.116], [4.079, 0.802, 14.862], [7.064, 7.89, 21.83], [6.742, 2.64, 23.642], [6.739, 9.64, 23.639], [8.401, 9.811, 19.798], [4.537, 4.414, 19.539], [6.121, 0.933, 18.027], [1.815, 0.879, 21.819], [9.548, 6.137, 23.589], [8.454, 4.454, 18.002], [8.177, 2.643, 22.111], [2.932, 9.63, 22.117], [0.411, 9.452, 19.329], [6.98, 9.5, 18.153], [5.776, 7.845, 17.958], [9.591, 4.391, 21.626], [1.82, 7.878, 21.826], [7.064, 4.396, 21.831], [1.816, 4.378, 21.821], [4.755, 6.454, 15.762], [9.55, 2.639, 23.583], [5.595, 7.886, 23.225], [2.932, 2.63, 22.112], [2.005, 0.847, 15.239], [3.216, 3.535, 11.929], [5.878, 3.793, 11.243], [5.781, 4.694, 15.564], [9.14, 2.298, 15.869], [5.651, 6.144, 19.803], [2.039, 9.429, 16.101], [2.918, 7.785, 17.945], [6.84, 2.806, 16.054], [9.41, 6.016, 16.179], [6.263, 0.899, 15.239], [6.887, 9.248, 12.24], [1.826, 5.591, 15.931], [3.09, 7.568, 15.686], [0.682, 4.25, 18.074], [4.182, 5.825, 11.342], [6.188, 7.805, 15.181], [9.44, 7.383, 11.99], [10.186, 4.036, 15.689]]}, "structure_after_r2SCAN": {"cell_angstrom": [10.5, 10.5, 29.0], "elements": "Si O O O O Si O Si O O O O O O O O Si O O O O Si Si O Si Si Si Si O O O O O O O O O Si O O O Si Si O O O Si O Si Si Si Si O O Si O O O O O O O Si Si O O Si Si O Si O O Hf O O O Hf O O Hf O Hf Hf Hf O O O Hf Hf Hf O O O O O O O O O O O Hf O Hf Hf O O O Hf Hf O Hf O Hf O O O O O Hf Hf O O O O O Hf O O O O Hf Hf O Hf O O O O O O O Hf Hf In O O In In O O O O In In Mg O In O O Mg O O", "tags": "1111100110011010000000000111011101111111110010011001101101101011000000012121111111212112121212121221222211211111112122222122211122122111222212221111111111111111111", "positions_angstrom": [[2.329, 9.491, 11.215], [6.736, 7.384, 13.134], [-0.304, 0.768, 14.312], [2.829, 7.925, 11.08], [3.929, 10.175, 10.588], [8.188, 0.898, 7.001], [1.486, 5.811, 5.352], [3.914, 9.824, 13.631], [1.691, 5.66, 12.294], [5.612, 6.841, 7.348], [10.018, 4.666, 8.611], [8.25, 3.296, 10.256], [4.783, 3.852, 13.361], [2.063, 1.444, 7.972], [9.108, 9.26, 10.214], [3.98, 1.221, 6.023], [5.26, 0.381, 6.594], [0.76, 6.857, 7.667], [5.217, 0.581, 8.194], [10.128, 4.132, 6.105], [8.543, 2.496, 7.327], [6.962, 6.324, 8.147], [1.515, 7.2, 6.261], [6.756, 0.891, 6.189], [4.861, 9.972, 9.303], [2.616, 6.34, 11.109], [9.66, 2.553, 10.658], [9.042, 0.625, 13.167], [9.312, 0.175, 6.026], [5.414, 10.173, 13.13], [7.539, 5.086, 12.041], [6.711, 5.747, 15.86], [3.102, 7.544, 6.475], [0.699, 8.88, 11.856], [3.879, 8.308, 14.165], [2.612, 10.164, 12.718], [6.374, 9.439, 10.032], [1.518, 4.028, 12.147], [1.54, 10.435, 10.167], [10.318, 1.712, 9.42], [6.738, 5.492, 9.526], [4.388, 4.116, 11.841], [1.259, 4.335, 6.065], [4.125, 8.691, 8.609], [1.787, 5.822, 9.801], [7.865, 5.227, 7.281], [2.407, 1.551, 6.341], [8.697, 9.595, 12.674], [8.034, 6.452, 12.788], [0.943, 5.465, 8.488], [9.067, 4.085, 7.36], [7.839, 9.158, 9.257], [7.765, 1.119, 14.037], [0.387, 9.993, 7.891], [9.661, 8.681, 11.617], [9.02, 6.214, 14.011], [1.448, 0.438, 5.646], [9.322, 1.504, 11.858], [1.343, 2.418, 15.904], [7.754, 7.709, 8.58], [0.259, 3.602, 11.227], [8.077, 10.421, 8.346], [7.061, 4.365, 10.672], [0.794, 3.786, 15.145], [0.643, 8.482, 5.708], [5.111, 9.277, 6.269], [0.287, 9.986, 6.268], [4.492, 8.036, 7.153], [2.027, 2.975, 5.608], [0.948, 0.635, 8.892], [1.867, 4.512, 7.568], [1.275, 3.48, 13.641], [7.387, 9.212, 21.778], [7.993, 0.969, 17.377], [3.507, 9.205, 23.264], [6.284, 9.168, 15.834], [9.076, 0.442, 19.088], [2.447, 3.934, 17.804], [7.663, 2.206, 19.617], [1.108, 5.548, 17.98], [0.04, 0.526, 17.497], [3.712, 7.435, 19.178], [-0.447, 0.451, 22.875], [1.281, 9.349, 17.807], [6.272, 0.463, 21.495], [7.657, 5.675, 19.633], [4.873, 9.172, 19.393], [4.804, 0.458, 22.889], [6.348, 5.759, 17.988], [2.144, 5.696, 21.784], [2.379, 9.179, 19.573], [0.698, 9.198, 23.303], [2.402, 5.73, 19.642], [3.507, 5.7, 23.266], [-0.267, 5.669, 19.535], [0.699, 5.696, 23.303], [-0.511, 6.709, 17.28], [5.952, 5.712, 23.317], [0.702, 2.197, 23.302], [-0.292, 2.116, 19.487], [3.557, 3.956, 21.301], [-0.445, 7.449, 22.88], [3.553, 0.453, 21.303], [-0.446, 3.949, 22.878], [1.212, 2.21, 18.057], [2.55, 0.486, 17.67], [3.51, 2.208, 23.258], [4.95, 2.276, 19.43], [6.385, 2.326, 17.964], [9.05, 7.33, 19.127], [7.587, 7.445, 17.77], [3.906, 0.48, 19.201], [5.167, 4.03, 17.568], [9.072, 3.909, 19.24], [8.8, 0.463, 21.291], [2.455, 2.161, 19.675], [8.804, 7.457, 21.296], [3.557, 7.448, 21.306], [8.757, 9.212, 23.249], [4.804, 3.958, 22.891], [7.39, 5.712, 21.784], [3.715, 0.437, 14.842], [6.275, 7.46, 21.498], [5.953, 2.21, 23.311], [5.95, 9.21, 23.308], [7.648, 9.398, 19.49], [3.819, 3.996, 19.226], [5.406, 0.508, 17.705], [1.026, 0.448, 21.487], [8.758, 5.707, 23.257], [7.778, 4.034, 17.663], [7.388, 2.213, 21.78], [2.143, 9.199, 21.786], [-0.338, 9.045, 19.017], [6.275, 9.067, 17.86], [5.065, 7.422, 17.614], [8.802, 3.96, 21.295], [1.03, 7.447, 21.494], [6.274, 3.965, 21.5], [1.026, 3.948, 21.489], [4.15, 6.008, 15.334], [8.76, 2.208, 23.251], [4.806, 7.456, 22.893], [2.142, 2.2, 21.78], [1.633, 0.494, 14.99], [2.912, 3.408, 11.564], [5.646, 3.598, 10.919], [5.233, 4.27, 15.277], [8.765, 1.926, 15.724], [4.919, 5.731, 19.47], [1.454, 9.036, 15.772], [2.239, 7.361, 17.618], [6.321, 2.452, 15.809], [8.821, 5.641, 15.906], [5.92, 0.548, 15.073], [6.612, 9.058, 12.142], [1.214, 5.26, 15.724], [2.508, 7.17, 15.364], [-0.053, 3.843, 17.731], [4.087, 5.665, 11.319], [5.639, 7.393, 14.891], [8.96, 7.232, 11.675], [9.63, 3.713, 15.216]]}, "run_times": ["melt and quench of 2 cells with the learned potential PET-MAD, 64 runs (163 atoms): 2,043 to 5,865 s each on 4 vCPUs (AMD EPYC, Intel Xeon).", "r²SCAN relaxation, 128 runs (163 atoms): 87 to 713 s each on 16 vCPUs (AMD EPYC, Intel Xeon).", "HSE06 single point, 4 runs (163 atoms): 634 to 851 s each on 16 vCPUs (AMD EPYC, Intel Xeon)."]}